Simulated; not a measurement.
{"title": "HF turning OH into H₂O, with a second HF as the proton's relay, on hydroxylated hexagonal La₂O₃(0001), with 10.0 OH per nm²", "sort": "an anion's removal by an acid", "process": "chemical etching, by neutral molecules or atoms in a vacuum, with no ions, light or solvent", "equation": "*La + *OH + HF(g) + HF(g) → *La–F + HF(g) + H₂O(g)", "notation": "A star marks an atom that is bound to the rest of the solid, a dot a dangling bond, and (g) one molecule or atom in the gas.", "surface": "hydroxylated hexagonal La₂O₃(0001), with 10.0 OH per nm².", "molecules": ["HF, hydrogen fluoride"], "series": [{"series": "A molecule parts over two of the surface's atoms (the etchant: HF; the surface: hydroxylated hexagonal La₂O₃(0001), with 10.0 OH per nm²; the atoms to which its halves are drawn: La and OH)", "what_changes": "the proton's relay", "here": "HF"}, {"series": "A molecule parts over two of the surface's atoms (the etchant: HF; the proton's relay: HF; the atoms to which its halves are drawn: a cation and OH)", "what_changes": "the surface and its site", "here": "hydroxylated hexagonal La₂O₃(0001), with 10.0 OH per nm²; La and OH"}], "method": {"slab": "The slab was cut from the bulk crystal, with 2 layers of five planes, of which the lowest is held. Water was split on it, at places that were sought with the learned potential PET-MAD and ranked in r²SCAN+rVV10. Its top layer is an oxyhydroxide, with one OH in twelve buried. Its back is bare and relaxed. For this record DFT relaxed all but the 45 held atoms of the slab's 108 (La₃₆H₁₂O₆₀), in a periodic cell of 11.79 by 11.79 Å at 120° (1.20 nm²) that is 27.5 Å high. The cell's sides and the held atoms' places were set beforehand, with our DFT code, another plane-wave PAW code.", "dft": "Plane-wave PAW DFT in VASP 6.6.1, with a cutoff of 500 eV, the Γ point alone, Gaussian smearing of 0.01 eV and a dipole correction. Each gas is one molecule in a box, at the same cutoff. The PAW datasets are VASP's F_GW_new, H_GW, La_GW and O_GW_new, whose projectors are applied in real space on slabs. Structures were converged on r²SCAN+rVV10's own forces, to 0.03 eV/Å unless a doubt says otherwise, by our optimiser, in which a learned potential only chooses the next point. Each energy is then a single point from a fresh start, with its total moment held at a whole number. Where a closed shell on a slab had orbitals that polarise easily, or a narrow gap, a start with opposed moments was tried too, and a triplet if that won, if the gap was narrow or, in r²SCAN+rVV10, if one atom had filled and empty levels close together. A molecule with a small gap was tried at other total moments. Other methods began from r²SCAN+rVV10's moments, and on a slab kept an open shell's total. The lowest state is given, and that search can miss a lower one. The values in HSE06-D3(BJ), rev-vdW-DF2 and RPBE are such single points on r²SCAN+rVV10's structures, and not those methods' own minima or saddles. RPBE has no dispersion term, so can put a state that dispersion binds, as it does a large adsorbed molecule, far too high. Short launches in RPBE start each run, seed its spins, and print the charges of r²SCAN+rVV10's orbitals, which they then hold still. Their energies and forces, of which VASP can warn, aren't used. HSE06's exact exchange is on VASP's coarser grid (PRECFOCK = Fast), which by an estimate puts about 1% of such cases off by 0.02 to 0.05 eV, or over 10% of a small value.", "search": "Paths were searched with the potential PET-MAD (PET-MAD-S 1.6, learned from r²SCAN without spin), with D3(BJ) added. From 16 choices of reacting atoms it relaxed 179 poses with the bonds half made, tried to climb from 27 of them to saddles, and drove the bonds from 16 other starts, and found 28 paths, repeats included. 5 of the lowest paths were then tried in DFT. The record gives one that runs downhill from the gas if there is one, and otherwise the lowest, preferring those without side reactions. A lower path, or another reaction altogether, may exist. Any barrier between the gas and the path's start wasn't searched for in DFT. Beside those counts, a second search from 40 new starts, with another learned potential, offered DFT two further paths. The lowest product was also sought by a second search, from new starts.", "zero_point_terms": "They are harmonic, from the vibrations of 16 atoms at and around the reacting bonds, with all the others held. DFT's are from central differences of 0.03 Å, which soften the turning of an X–H, so that a free H₂'s or HF's reads up to about 200i cm⁻¹. "}, "known_errors": ["This sort of step hasn't been checked against measurements. Where 17 saddles from the same search were set against experiments, mostly for small molecules on silicon and metals, r²SCAN+rVV10's energy from the gas was off by 0.38 eV on average (70% of their mean size), and too low in 16. These checks, and any counts of repeated searches, are from calculations in our DFT code, another code. The quickest 26 of 28 steps that were searched afresh in both codes had the same sort of outcome, though in one a search found only a part of the path. Their r²SCAN+rVV10 barriers and other energies differed by a mean 0.018 eV (under 2%), and by at most 0.05 eV but for two reaction energies (0.13 and 0.28 eV), whose searches probably found different products. The other 2 weren't compared.", "In a random 44 steps with a whole barrier, a harder search from another seed moved that by a mean 0.04 eV (3%), and lowered no highest saddle by over 0.05 eV, but in two it found only a barrier 0.3 or 0.5 eV (5 or 48%) higher. Of eight with a partial or stray path, it lowered one by 1.05 eV (75% of those barriers' mean). Of 11 with no barrier, it gave a saddle in one. ", "Energies are electronic ones, extrapolated to no smearing, with no zero-point, thermal or entropy terms and no spin–orbit coupling. They hold for this slab and coverage, and the slab's size wasn't varied for this case."], "doubts": ["The ending has many forms. This is the lowest that a search found in this cell, and an adsorbate may bring about a lower one.", "Some of these results are doubtful; see the notes after them."], "reacting_bonds": {"mechanism_searched": "The molecule's F goes to La. Its H goes to OH, which leaves as H₂O. The proton goes by way of a second HF, which takes it and gives up one of its own.", "site_and_mechanism": "over two bonded atoms", "bonds_to_form": ["La76–F109", "F111–H110", "O88–H112"], "bonds_to_break": ["F109–H110", "F111–H112"], "bonds_free_to_break_or_stay": ["O88–La74", "O88–La76", "O88–La80"]}, "outcome": "No saddle was found. The path rose to a shallow minimum 0.20 eV above its start. So as far as it was followed, the step needs only the rise to the products apart. The rest of the way to the gas wasn't calculated.", "values": [{"quantity": "rise with no saddle", "definition": "The energy of the products apart less that of the path's start. r²SCAN+rVV10 found no saddle on the way. The other methods didn't test for one. In r²SCAN+rVV10 its surface after the step lies 0.69 eV above the lowest product found, so a better way to the gas may need up to that much less.", "eV": {"r²SCAN+rVV10": 2.36, "HSE06-D3(BJ)": 2.29, "rev-vdW-DF2": 2.2, "RPBE": 1.49}, "agreement": "The slab's 3 methods with dispersion span 0.16 eV, or 7% of r²SCAN+rVV10's value.", "zero_point_term_to_add_eV": {"r²SCAN+rVV10": -0.18}}, {"quantity": "reaction energy", "definition": "The energy of the products apart less that of the reactants apart. It's negative where the step releases energy. The surface after was relaxed from this path's end, and may not be in its lowest form.", "eV": {"r²SCAN+rVV10": -0.21, "HSE06-D3(BJ)": -0.22, "rev-vdW-DF2": -0.18, "RPBE": -0.24}, "agreement": "The slab's 3 methods with dispersion agree on the sign, and span 0.04 eV, or 19% of r²SCAN+rVV10's value. RPBE, without dispersion, has the same sign as r²SCAN+rVV10.", "zero_point_term_to_add_eV": {"r²SCAN+rVV10": 0.06}}, {"quantity": "reaction energy to the lowest product found", "definition": "The same equation's energy, to the lowest product of a separate search over sites and conformers, which a learned potential proposed and DFT relaxed. No path to that product was calculated. This case's series take this value. Its route or site: over two bonded atoms. In it La74 is bonded to O64, O84, F109, O68, O100, O88, O86 and O72; La78 is bonded to F109, O84, O87, O90, O66, O101, O69 and O72; F109 is bonded to La74 and La78.", "eV": {"r²SCAN+rVV10": -0.91, "HSE06-D3(BJ)": -0.88, "rev-vdW-DF2": -0.87, "RPBE": -0.99}, "agreement": "The slab's 3 methods with dispersion agree on the sign, and span 0.04 eV, or 4% of r²SCAN+rVV10's value. RPBE, without dispersion, has the same sign as r²SCAN+rVV10."}, {"quantity": "reaction energy before anything leaves", "definition": "The energy of the path's end less that of the reactants apart.", "eV": {"r²SCAN+rVV10": -2.37, "HSE06-D3(BJ)": -2.23, "rev-vdW-DF2": -2.16, "RPBE": -1.46}, "agreement": "The slab's 3 methods with dispersion agree on the sign, and span 0.21 eV, or 9% of r²SCAN+rVV10's value. RPBE, without dispersion, has the same sign as r²SCAN+rVV10.", "zero_point_term_to_add_eV": {"r²SCAN+rVV10": 0.24}}, {"quantity": "desorption energy of what leaves", "definition": "The energy of the products apart less that of the path's end. It includes the surface's relaxation afterwards, and no barrier to it was searched for. In r²SCAN+rVV10 its surface after the step lies 0.69 eV above the lowest product found, so a better way to the gas may need up to that much less.", "eV": {"r²SCAN+rVV10": 2.16, "HSE06-D3(BJ)": 2.01, "rev-vdW-DF2": 1.97, "RPBE": 1.22}, "agreement": "The slab's 3 methods with dispersion agree on the sign, and span 0.19 eV, or 9% of r²SCAN+rVV10's value. RPBE, without dispersion, has the same sign as r²SCAN+rVV10.", "zero_point_term_to_add_eV": {"r²SCAN+rVV10": -0.19}}], "states": {"about": "All of these are r²SCAN+rVV10's, unless a key names another method. An atom's number is its place in the cell, and a bonded neighbour is any atom within about 1.3 times the sum of the covalent radii, which at a saddle can be a mere contact. Energies count from the surface before the step, with any arriving gas far away. Stiff vibrations are the harmonic ones above 1300 cm⁻¹, of the atoms around the reacting bonds alone. A slab's gap and edges are those of the whole thin slab at its k-points, surface states and underside included, so they aren't the material's own. Where a molecule has no bound empty level, its LUMO is a state of its box. The dipole is the whole cell's, and is positive where its positive end is on top. Bader's charges are from VASP's smooth valence density, in basins that critic2 found, and in tests lay up to 0.23 e from those of our DFT code (about 6% of Si's, and 10% of H's). ", "in_order": [{"state": "the surface before the step", "is": "a minimum", "lengths_Å": {"O88–La74": 2.71, "O88–La76": 2.51, "O88–La80": 2.72}, "stiff_vibrations_per_cm": [3794, 3826, 3827], "bonded_neighbours_Å": {"La74": "8 O at 2.35 to 2.89", "La76": "O85 2.31, O64 2.34, O82 2.42, O91 2.47, O102 2.48, O88 2.51", "La80": "8 O at 2.32 to 2.79", "O88": "H97 0.96, La76 2.51, La74 2.71, La80 2.72"}, "bader_charges_e": {"La74": 2.15, "La76": 2.18, "La80": 2.14, "O88": -1.38}, "gap_eV": {"r²SCAN+rVV10": 3.76, "HSE06-D3(BJ)": 4.35}, "band_edges_from_the_vacuum_eV": {"r²SCAN+rVV10": {"highest_filled": -4.61, "lowest_empty": -0.85}, "HSE06-D3(BJ)": {"highest_filled": -5.24, "lowest_empty": -0.89}}, "dipole_e_Å": 0.69}, {"state": "the first arriving gas", "is": "a molecule of HF", "lengths_Å": {"F109–H110": 0.92}, "stiff_vibrations_per_cm": [4055], "bonded_neighbours_Å": {"F109": "H110 0.92", "H110": "F109 0.92"}, "bader_charges_e": {"F109": -0.77, "H110": 0.77}, "homo_lumo_gap_eV": {"r²SCAN+rVV10": 9.72, "HSE06-D3(BJ)": 10.73}}, {"state": "the second arriving gas", "is": "a molecule of HF", "lengths_Å": {"F111–H112": 0.92}, "stiff_vibrations_per_cm": [4055], "bonded_neighbours_Å": {"F111": "H112 0.92", "H112": "F111 0.92"}, "bader_charges_e": {"F111": -0.77, "H112": 0.77}, "homo_lumo_gap_eV": {"r²SCAN+rVV10": 9.72, "HSE06-D3(BJ)": 10.73}}, {"state": "the path's start", "is": "a minimum", "energy_eV": -2.57, "lengths_Å": {"La76–F109": 4.58, "F111–H110": 1.03, "O88–H112": 0.98, "F109–H110": 1.29, "F111–H112": 1.77, "O88–La74": 2.77, "O88–La76": 2.99, "O88–La80": 3.44}, "stiff_vibrations_per_cm": [1613, 2102, 3151, 3496, 3764, 3821], "bonded_neighbours_Å": {"La74": "8 O at 2.35 to 2.93", "La76": "O85 2.30, O82 2.33, O64 2.34, O91 2.40, O102 2.50, O88 2.99", "La80": "O85 2.30, O84 2.36, O101 2.49, O69 2.56, O89 2.58, O71 2.59, O92 2.71", "O88": "H112 0.98, H97 1.00, La74 2.77, La76 2.99", "F109": "La79 2.48", "H110": "F111 1.03", "F111": "H110 1.03", "H112": "O88 0.98"}, "bader_charges_e": {"La74": 2.14, "La76": 2.16, "La80": 2.12, "O88": -1.38, "F109": -0.81, "H110": 0.75, "F111": -0.82, "H112": 0.68, "sum over the atoms from the gas": -0.19}, "gap_eV": {"r²SCAN+rVV10": 4.08, "HSE06-D3(BJ)": 4.81}, "dipole_e_Å": 0.17, "other_bonds_since_the_reactants": "La79–F109 formed"}, {"state": "the path's end", "is": "a minimum", "energy_eV": -2.37, "lengths_Å": {"La76–F109": 2.67, "F111–H110": 1.01, "O88–H112": 0.98, "F109–H110": 1.32, "F111–H112": 1.78, "O88–La74": 2.77, "O88–La76": 3.11, "O88–La80": 3.28}, "stiff_vibrations_per_cm": [1675, 2398, 3000, 3542, 3799, 3803], "bonded_neighbours_Å": {"La74": "8 O at 2.35 to 2.80", "La76": "O82 2.34, O85 2.35, O64 2.37, O102 2.53, O91 2.55, F109 2.67", "La80": "O85 2.33, O84 2.34, O71 2.53, O101 2.53, O89 2.58, O69 2.62, O92 2.72", "O88": "H112 0.98, H97 1.00, La74 2.77", "F109": "La79 2.49, La76 2.67", "H110": "F111 1.01", "F111": "H110 1.01", "H112": "O88 0.98"}, "bader_charges_e": {"La74": 2.15, "La76": 2.17, "La80": 2.12, "O88": -1.38, "F109": -0.81, "H110": 0.76, "F111": -0.81, "H112": 0.68}, "gap_eV": {"r²SCAN+rVV10": 4.06, "HSE06-D3(BJ)": 4.77}, "dipole_e_Å": 0.28, "other_bonds_since_the_reactants": "La79–F109 formed, and La79–O91 parted"}, {"state": "the surface after the step", "is": "a minimum", "lengths_Å": {"La76–F109": 2.49}, "stiff_vibrations_per_cm": [3781, 3784], "bonded_neighbours_Å": {"La74": "O64 2.34, O84 2.35, O93 2.48, O68 2.50, O100 2.62, O72 2.64, O86 2.75", "La76": "O82 2.32, O85 2.37, O64 2.39, O102 2.54, O91 2.55, O70 3.02, F109 2.49", "La80": "O84 2.33, O85 2.33, O101 2.48, O71 2.55, O89 2.59, O69 2.65, O92 2.72", "F109": "La79 2.40, La76 2.49"}, "bader_charges_e": {"La74": 2.13, "La76": 2.15, "La80": 2.12, "F109": -0.82}, "gap_eV": {"r²SCAN+rVV10": 4.02, "HSE06-D3(BJ)": 4.77}, "band_edges_from_the_vacuum_eV": {"r²SCAN+rVV10": {"highest_filled": -5.06, "lowest_empty": -1.04}, "HSE06-D3(BJ)": {"highest_filled": -5.71, "lowest_empty": -0.93}}, "dipole_e_Å": 0.37, "other_bonds_since_the_reactants": "La79–F109 formed, and La79–O91 parted"}, {"state": "the first leaving gas", "is": "a molecule of HF", "lengths_Å": {"F111–H110": 0.92}, "stiff_vibrations_per_cm": [4047], "bonded_neighbours_Å": {"H110": "F111 0.92", "F111": "H110 0.92"}, "bader_charges_e": {"H110": 0.77, "F111": -0.77}, "homo_lumo_gap_eV": {"r²SCAN+rVV10": 9.72, "HSE06-D3(BJ)": 10.73}}, {"state": "the second leaving gas", "is": "a molecule of H₂O", "lengths_Å": {"O88–H112": 0.96}, "stiff_vibrations_per_cm": [1637, 3781, 3885], "bonded_neighbours_Å": {"O88": "H112 0.96, H97 0.96", "H112": "O88 0.96"}, "bader_charges_e": {"O88": -1.25, "H112": 0.62}, "homo_lumo_gap_eV": {"r²SCAN+rVV10": 7.2, "HSE06-D3(BJ)": 7.96}}]}, "structures": {"about": "Positions in Å of the reacting groups and the atoms that hold them, with the vacuum along +z. The minima and saddles are r²SCAN+rVV10's. The slab is periodic in its plane, so two bonded atoms may be printed a cell apart.", "the path's start": "O64 1.78 5.81 15.21; La74 2.22 8.05 15.77; La76 -0.01 4.54 15.99; La79 3.69 4.55 16.07; La80 -2.15 8.09 15.74; O82 -0.17 2.34 15.24; O85 -1.66 5.92 15.17; O88 0.50 6.98 17.65; O91 1.60 3.34 17.30; H97 -0.03 7.79 17.90; O102 -1.93 3.67 17.34; F109 3.79 4.34 18.54; H110 2.96 5.19 19.06; F111 2.30 5.91 19.39; H112 1.03 6.68 18.42", "the path's end": "O64 1.77 5.84 15.19; La74 2.23 8.07 15.79; La76 0.14 4.46 16.22; La79 3.73 4.58 15.88; La80 -2.08 8.01 15.73; O82 -0.24 2.44 15.10; O85 -1.54 5.80 15.25; O88 0.41 7.19 17.69; O91 0.84 2.39 17.53; H97 -0.12 8.03 17.85; O102 -1.96 3.65 17.38; F109 2.22 4.66 17.87; H110 2.28 5.58 18.80; F111 2.27 6.36 19.45; H112 0.91 7.00 18.51"}, "notes_on_the_results": {"doubts": ["The path's start is a minimum at -2.57 eV in r²SCAN+rVV10, in which F109–H110 and F111–H112 parted already. No saddle was located for that, and the path covers only the way on from there."]}, "run_times": ["search for the step's paths with the learned potential PET-MAD and D3(BJ) (112 atoms): 4,318 s on 16 vCPUs (AMD EPYC).", "starts for a second search with the learned potential PET-MAD and D3(BJ) (112 atoms): 357 s on 8 vCPUs (AMD EPYC).", "searches for saddles and their ends with a learned potential, and not DFT (112 atoms): 120 s on one shared H100.", "single points on a second search's paths with the learned potential PET-MAD and D3(BJ) (112 atoms): 173 s on 4 vCPUs (Intel Xeon).", "r²SCAN+rVV10 relaxation in VASP, with the learned potential PET-MAD choosing the steps, 12 runs (107 to 108 atoms): 716 to 10,209 s each on 32 vCPUs (AMD EPYC, Intel Xeon).", "r²SCAN+rVV10 single point in VASP, after a rough start in RPBE, 13 runs (107 to 112 atoms): 593 to 1,575 s each on 32 vCPUs (AMD EPYC, Intel Xeon).", "r²SCAN+rVV10 relaxation of a molecule in VASP, with the learned potential PET-MAD choosing the steps, 3 runs (2 to 3 atoms): 47 to 112 s each on 8 vCPUs (AMD EPYC).", "r²SCAN+rVV10 single point of a molecule in VASP, after a rough start in RPBE, 3 runs (2 to 3 atoms): 72 to 94 s each on 8 vCPUs (AMD EPYC).", "r²SCAN+rVV10 search for saddles and their ends in VASP, with the learned potential PET-MAD choosing the steps (112 atoms): 86,636 s on 32 vCPUs (AMD EPYC).", "search for the lowest product with the learned potential PET-MAD and D3(BJ), 2 runs (110 to 112 atoms): 193 to 204 s each on 16 vCPUs (Intel Xeon).", "first guesses at the step's saddles with the learned potential PET-MAD and D3(BJ) (110 atoms): 420 s on 16 vCPUs (AMD EPYC).", "relaxations with a learned potential, and not DFT (107 atoms): 27 s on one shared H100.", "checks of the proposed structures with the learned potential PET-MAD and D3(BJ) (110 atoms): 48 s on 8 vCPUs (AMD EPYC).", "relaxations with the learned potential PET-MAD and D3(BJ) (107 atoms): 60 s on 8 vCPUs (AMD EPYC).", "rev-vdW-DF2 single point in VASP, after a rough start in RPBE, 5 runs (107 to 112 atoms): 620 to 1,237 s each on 16 vCPUs (AMD EPYC, Intel Xeon).", "RPBE single point in VASP, after a rough start in RPBE, 5 runs (107 to 112 atoms): 574 to 1,345 s each on 16 vCPUs (AMD EPYC, Intel Xeon).", "HSE06-D3(BJ) single point in VASP, after a rough start in RPBE, 5 runs (107 to 112 atoms): 1,215 to 10,128 s each on 32 vCPUs (AMD EPYC, Intel Xeon).", "rev-vdW-DF2 single point of a molecule in VASP, after a rough start in RPBE, 3 runs (2 to 3 atoms): 34 to 41 s each on 8 vCPUs (AMD EPYC, Intel Xeon).", "RPBE single point of a molecule in VASP, after a rough start in RPBE, 3 runs (2 to 3 atoms): 19 to 20 s each on 8 vCPUs (AMD EPYC, Intel Xeon).", "HSE06-D3(BJ) single point of a molecule in VASP, after a rough start in RPBE, 3 runs (2 to 3 atoms): 26 to 31 s each on 8 vCPUs (AMD EPYC, Intel Xeon).", "r²SCAN+rVV10 force constants by finite differences in VASP, 4 runs (107 to 112 atoms): 12,065 to 25,251 s each on 32 vCPUs (AMD EPYC, Intel Xeon).", "r²SCAN+rVV10 force constants by finite differences in VASP, 3 runs (2 to 3 atoms): 263 to 404 s each on 8 vCPUs (AMD EPYC, Intel Xeon)."]}